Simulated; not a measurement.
{"formula": "Th2N2Po", "space_group": "I4/mmm", "property": "spin–orbit splittings at the band edges", "method": {"name": "r²SCAN with spin–orbit coupling", "program": "dft", "known_error": "In our tests on 11 semiconductors with no atom heavier than tellurium, r²SCAN's split-off energies were typically 5% under the measured ones (in Carrier and Wei, arXiv:cond-mat/0403409), while its gaps are usually too narrow, and its spin splittings have had only one test against measurement (Sakano et al., arXiv:1205.3005)."}, "notes": ["The bands, and so the gap, were made self-consistent with spin–orbit coupling, with no atom moved.", "The crystal has an inversion, which with time reversal keeps every level twofold, so no band's spins are split.", "Coordinates of k are in the reciprocal axes of the conventional cell.", "The remaining notes are on the crystal's structure and ground state.", "Rough estimates, from structures that learned potentials relaxed, put some other structures of this formula higher, and DFT didn't calculate them.", "Nearly all the compounds of Po from which the hull is built are copies of like elements' compounds, so a missing competing phase is likelier than usual.", "Without spin–orbit coupling, the gap in r²SCAN of a compound of Pb, Bi or Po can be far wider than the real one, as it is in PbTe and Bi₂Te₃.", "With spin–orbit coupling a gap in r²SCAN is usually too narrow, so it needn't be nearer the real one than the gap without."], "values": {"r²SCAN_gap_without_the_coupling_eV": 1.85, "r²SCAN_gap_with_the_coupling_eV": 1.17, "valence_top_at": "Γ", "conduction_bottom_at": "near k = (0.39, 0.39, 1)", "valence_spin_splitting_meV": 0, "valence_spin_splitting_coefficient_α_eV_Å": 0, "conduction_spin_splitting_meV": 0, "conduction_spin_splitting_coefficient_α_eV_Å": 0}, "structure": {"cell": {"a": 4.135, "c": 13.374}, "sites": [["Th", "4e", 0, 0, 0.3341], ["N", "4d", 0, 0.5, 0.25], ["Po", "2a", 0, 0, 0]], "relaxed_in": "r²SCAN", "starting_structure": "a guess, made by putting other elements into another crystal's structure, with its cell estimated from like compounds, by learned potentials and a fit to DFT's volumes"}, "ground_state": {"method": "r²SCAN", "program": "dft", "energy_above_hull_meV_per_atom": 0, "magnetic_order": "none"}, "notes_on_the_results": {"notes": ["Without the coupling, neither edge is a threefold level that lies clear of the other bands, so no split-off energy is given."]}, "run_times": {"this_property": ["r²SCAN+SOC single point with band energies (5 atoms, 72 k-points, with a search for the band edges over many further k-points): 21 s on 16 vCPUs (AMD EPYC)."]}}